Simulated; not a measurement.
{"series": "on α-cristobalite SiO₂(101) with 4.9 single silanols per nm²: first a precursor of Si binds at O–H and loses NMe₂ as HNMe₂; and in this step O₃ enters a C–H bond of the grafted group's NMe₂", "what_changes": "the rest of the precursor", "about": "These values are gathered from the members' own records, and the series may have further members that aren't given here. A pair of members is compared in the methods that have both. The methods disagree on it if two put it in opposite orders, each by more than any stated margin, and it's otherwise too close to tell if one is within that margin. Signs are counted likewise. A percentage is null where the mean size is within the margin. Agreement between methods doesn't show that they're right.", "quantities": [{"quantity": "the adsorption energy, in eV", "methods_and_checks": ["Plane-wave PAW DFT on slabs in the DFT code, with no zero-point terms. A learned potential proposed the structures, r²SCAN+rVV10 converged them, and any other method is a single point on those. This sort of step hasn't been checked against measurements. Where 17 of our saddles' energies from the gas were set against experiments, mostly for small molecules on silicon and metals, r²SCAN+rVV10 was off by 0.38 eV on average (70% of their mean size), and too low in 16. On the same structures the error was 0.30 eV (55%) in rev-vdW-DF2, 0.28 eV (51%) in RPBE. RPBE has no dispersion term, so can put a state that dispersion binds, as it does a large adsorbed molecule, far too high. The methods' agreement is therefore also counted without it. A value “on a cluster” is a hybrid's on the slab, corrected to the named method on a cluster that is cut from it, and so isn't independent of that hybrid's."], "members": [{"member": "SiH(NMe₂)₃", "note": "Its own record lists a doubt. Its path starts with one bond already parted, for which no saddle was located. Its barrier is out of a deeper well, in which a bond has already changed. In its adsorbed state the surface is already a radical, so the gas has begun to react.", "r²SCAN+rVV10": -0.55, "HSE06-D3(BJ)": -0.07, "rev-vdW-DF2": -0.49, "RPBE": -0.14}, {"member": "SiMe₂(NMe₂)₂", "note": "Its own record lists a doubt. In its adsorbed state the surface is already a radical, so the gas has begun to react.", "r²SCAN+rVV10": -0.44, "HSE06-D3(BJ)": -0.05, "rev-vdW-DF2": -0.37, "RPBE": -0.09}], "agreement": {"margin": 0.03, "all methods but RPBE": {"on_each_member's_sign": {"agree": 2, "disagree": 0}, "on_each_pair's_order": {"agree": 0, "disagree": 0, "too_close_to_tell": 1}}, "all methods": {"on_each_member's_sign": {"agree": 2, "disagree": 0}, "on_each_pair's_order": {"agree": 0, "disagree": 0, "too_close_to_tell": 1}}, "HSE06-D3(BJ) against r²SCAN+rVV10": {"on_each_member's_sign": {"agree": 2, "disagree": 0}, "on_each_pair's_order": {"agree": 0, "disagree": 0, "too_close_to_tell": 1}, "mean_difference": 0.435, "mean_absolute_difference_as_percent_of_the_mean_size": 87.9, "mean_absolute_difference_in_changes_between_members_as_percent_of_their_mean_size": 81.8}, "rev-vdW-DF2 against r²SCAN+rVV10": {"on_each_member's_sign": {"agree": 2, "disagree": 0}, "on_each_pair's_order": {"agree": 1, "disagree": 0}, "mean_difference": 0.065, "mean_absolute_difference_as_percent_of_the_mean_size": 13.1, "mean_absolute_difference_in_changes_between_members_as_percent_of_their_mean_size": 9.1}, "RPBE against r²SCAN+rVV10": {"on_each_member's_sign": {"agree": 2, "disagree": 0}, "on_each_pair's_order": {"agree": 1, "disagree": 0}, "mean_difference": 0.38, "mean_absolute_difference_as_percent_of_the_mean_size": 76.8, "mean_absolute_difference_in_changes_between_members_as_percent_of_their_mean_size": 54.5}}}, {"quantity": "the reaction energy, in eV", "methods_and_checks": ["Plane-wave PAW DFT on slabs in the DFT code, with no zero-point terms. A learned potential proposed the structures, r²SCAN+rVV10 converged them, and any other method is a single point on those. This sort of step hasn't been checked against measurements. Where 17 of our saddles' energies from the gas were set against experiments, mostly for small molecules on silicon and metals, r²SCAN+rVV10 was off by 0.38 eV on average (70% of their mean size), and too low in 16. On the same structures the error was 0.30 eV (55%) in rev-vdW-DF2, 0.28 eV (51%) in RPBE. RPBE has no dispersion term, so can put a state that dispersion binds, as it does a large adsorbed molecule, far too high. The methods' agreement is therefore also counted without it. A value “on a cluster” is a hybrid's on the slab, corrected to the named method on a cluster that is cut from it, and so isn't independent of that hybrid's."], "members": [{"member": "SiH(NMe₂)₃", "note": "Its own record lists a doubt. Its barrier is out of a deeper well, in which a bond has already changed.", "r²SCAN+rVV10": -2.58, "HSE06-D3(BJ)": -2.57, "rev-vdW-DF2": -2.27, "RPBE": -1.53, "ωB97M-V": -2.8}, {"member": "SiMe₂(NMe₂)₂", "note": "Its own record lists a doubt.", "r²SCAN+rVV10": -2.51, "HSE06-D3(BJ)": -2.52, "rev-vdW-DF2": -2.21, "RPBE": -1.53}], "agreement": {"margin": 0.03, "all methods but RPBE": {"on_each_member's_sign": {"agree": 2, "disagree": 0}, "on_each_pair's_order": {"agree": 1, "disagree": 0}}, "all methods": {"on_each_member's_sign": {"agree": 2, "disagree": 0}, "on_each_pair's_order": {"agree": 0, "disagree": 0, "too_close_to_tell": 1}}, "HSE06-D3(BJ) against r²SCAN+rVV10": {"on_each_member's_sign": {"agree": 2, "disagree": 0}, "on_each_pair's_order": {"agree": 1, "disagree": 0}, "mean_difference": 0.0, "mean_absolute_difference_as_percent_of_the_mean_size": 0.4, "mean_absolute_difference_in_changes_between_members_as_percent_of_their_mean_size": 28.6}, "rev-vdW-DF2 against r²SCAN+rVV10": {"on_each_member's_sign": {"agree": 2, "disagree": 0}, "on_each_pair's_order": {"agree": 1, "disagree": 0}, "mean_difference": 0.305, "mean_absolute_difference_as_percent_of_the_mean_size": 12.0, "mean_absolute_difference_in_changes_between_members_as_percent_of_their_mean_size": 14.3}, "RPBE against r²SCAN+rVV10": {"on_each_member's_sign": {"agree": 2, "disagree": 0}, "on_each_pair's_order": {"agree": 0, "disagree": 0, "too_close_to_tell": 1}, "mean_difference": 1.01, "mean_absolute_difference_as_percent_of_the_mean_size": 39.9, "mean_absolute_difference_in_changes_between_members_as_percent_of_their_mean_size": 100.0}}}]}